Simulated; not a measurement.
{"formula": "Ti7NbN8", "space_group": "Fm-3m", "property": "dilute substitutional solute", "of": {"solute": "Sb"}, "method": {"name": "r²SCAN supercell, relaxed in a fixed cell and corrected for its strain", "program": "dft", "known_error": "In pure non-magnetic metals, plain r²SCAN missed 22 measured heats of solution by 0.13 eV on average and up to 0.5, 32 changes of volume by 0.6 Å³ and up to 3.8, with transition metals' the worst, and 18 bindings with a vacancy by 0.07 eV and up to 0.2, and all three heats at saturation were 0.3 to 0.7 eV too high; no compound was checked."}, "notes": ["One atom of Sb took the place of one of Nb or Ti or N in a supercell of 96 atoms that repeats every 10.4 Å, and the atoms were relaxed in the fixed cell. Each of five unlike sites was calculated.", "No site between the atoms was calculated. Each relaxation kept its starting symmetry, so a lower form with less would have been missed. Zero-point motion and the entropy of vibrations are left out.", "An element's sites are numbered in the order in which the structure lists them."], "values": {"replaces": "Nb", "heat_of_solution_from_its_element_eV": 4.82, "chemical_potential_of_the_replaced_atom_for_that_heat_from_its_element_eV": -1.65, "heat_of_solution_at_saturation_eV": 4.82, "change_of_volume_Å3_per_solute_atom": 4.8}, "structure": {"cell": {"a": 8.515}, "sites": [["Ti", "4a", 0, 0, 0], ["Ti", "24d", 0, 0.25, 0.25], ["Nb", "4b", 0.5, 0.5, 0.5], ["N", "8c", 0.25, 0.25, 0.25], ["N", "24e", 0.2461, 0, 0]], "relaxed_in": "r²SCAN", "starting_structure": "an ordered model of a disordered alloy, made by putting other elements into a structure from the Materials Project or the Crystallography Open Database and relaxing it with the learned potential PET-OMat"}, "ground_state": {"method": "r²SCAN", "program": "dft", "energy_above_hull_meV_per_atom": 27, "magnetic_order": "none"}, "notes_on_the_results": {"notes": ["Its heat of solution on Nb is 4.82 eV, counted from rhombohedral Sb (space group R-3m). That is for the growth of the host that favours the solute most, with a chemical potential, counted from the element at 0 K, of −1.65 eV for Nb, in equilibrium with N₂ gas at 1000 K and 1 bar and solid TiN from the Materials Project. It would be 5.39 eV on Ti2, 5.54 eV on Ti1, 8.10 eV on N1 and 8.61 eV on N2, in the growth that favours each. So those differences aren't site preferences. In a growth in which the host is poorest in Nb, the Sb prefers the site of Nb to that of Ti2 by 0.57 eV. In a growth in which the host is poorest in Ti, the Sb prefers the site of Nb to that of Ti2 by 0.57 eV. In a growth in which the host is poorest in N, the Sb prefers the site of Nb to that of Ti2 by 0.57 eV. None of the compounds of Sb that were calculated would form first in that growth, so the heat at saturation is the same. The higher that is, the less dissolves. The host lies 27 meV per atom above its competing phases, which set the chemical potentials. Its own atoms' are on average that much higher, and one element's may be several times that, which would shift the heats.", "Relaxing moves the nearest atoms: 6 N by 0.05 Å inwards on average. By the cell's stress and the host's bulk modulus, each atom of Sb would swell the crystal by 4.8 Å³, or 49% of a mean atom's volume. For the fixed cell's strain, 0.01 eV has been taken off its energy there. No moment was put on the solute."]}, "run_times": {"this_property": ["Choice of a supercell: 2 s on 16 vCPUs (AMD EPYC).", "r²SCAN single point, 3 runs (16 atoms, 1,080 k-points): 63 to 65 s each on 4 vCPUs (AMD EPYC), summing to 3.2 min.", "r²SCAN single point, 10 runs (96 atoms): from 62 s (3×3×3 k-mesh, spin-polarised) to 7.1 min (180 k-points) on 16 vCPUs (AMD EPYC), summing to 30 min.", "r²SCAN relaxation in a fixed cell, 10 runs (96 atoms, 3×3×3 k-mesh): from 47 s (4 steps) to 2.4 min (8 steps) on 16 vCPUs (AMD EPYC), summing to 14 min.", "Together these used 12 vCPU-hours.", "Its runs, timed or not, include those on the perfect crystal, but not any shared ones behind its elements' energies and its competing phases."]}}